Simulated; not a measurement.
{"formula": "Tl3BiSc2Se6", "space_group": "C2/m", "property": "orbital make-up of the electronic states", "method": {"name": "r²SCAN+rVV10, with Löwdin's projections of the states", "program": "our DFT code", "known_error": "In our tests on 61 crystals, our DFT code and VASP agreed within 0.05 eV on a centre and 1 point on a share nine times in ten, but another choice of orbitals often changes a share by 10 to 60% of itself, and typically moves a centre by 0.1 eV, or by 0.3 for an early metal's d and 0.7 for a metal's p."}, "notes": ["Our DFT code projects the states on free atoms' orbitals, made orthogonal by Löwdin's method, and our own script averages over energy, so counts and shares are approximate.", "A shell's centre is the mean energy of the middle 80% of its filled states, over all its element's atoms, and its marks are the means around their 10% and 90% points. Its count includes its share of the bonds, so a formally empty shell has one too.", "Energies are from the valence-band top, and states are counted down to −17 eV. A shell may have gaps between its marks, so its centre is a mean and needn't be a level. Weight in a distant band can pull a mark far out, and the centre too.", "The shares of the highest filled and the lowest empty state are means over any states that are degenerate with them. Those within 0.3 eV can differ, since a flatter band nearby can outweigh that state.", "The rest of the states lies in shells that aren't named, such as most elements' outer s, or in no orbital, as between the atoms. Most metals' empty p shells aren't projected on, so their neighbours' counts and shares take in part of that weight.", "The d shell of Sc is wide enough to take in part of the neighbours' states, so its weight in the filled states can be too high.", "These states are calculated without spin–orbit coupling, which would split Bi 6p, Se 4p and Tl 6p, and could mix or swap the make-up of the band edges.", "The remaining notes are on the crystal's structure and ground state.", "Without spin–orbit coupling, the gap in r²SCAN+rVV10 of a compound of Pb, Bi or Po can be far wider than the real one, as it is in PbTe and Bi₂Te₃.", "With spin–orbit coupling a gap in r²SCAN+rVV10 is usually too narrow, so it needn't be nearer the real one than the gap without."], "values": {"filled_shells": {"Tl 6s": {"electrons_per_atom": 1.9, "centre_eV": -5.24, "lower_mark_eV": -6.7, "upper_mark_eV": -1.6}, "Tl 6p": {"electrons_per_atom": 1.0, "centre_eV": null, "lower_mark_eV": null, "upper_mark_eV": -2.1}, "Bi 6s": {"electrons_per_atom": 2.0, "centre_eV": -10.89, "lower_mark_eV": -14.2, "upper_mark_eV": -3.9}, "Bi 6p": {"electrons_per_atom": 2.3, "centre_eV": null, "lower_mark_eV": null, "upper_mark_eV": -2.7}, "Sc 3d": {"electrons_per_atom": 1.6, "centre_eV": null, "lower_mark_eV": null, "upper_mark_eV": -1.5}, "Se 4p": {"electrons_per_atom": 4.7, "centre_eV": -2.91, "lower_mark_eV": -5.1, "upper_mark_eV": -1.4}}, "shares_within_0.3_eV_of_the_valence_band_top_percent": {"Se 4p": 74, "Tl 6s": 20, "Sc 3d": 2, "Tl 6p": 1, "Bi 6p": 1, "the rest": 2}, "shares_within_0.3_eV_of_the_conduction_band_bottom_percent": {"Tl 6p": 53, "Bi 6p": 17, "Se 4p": 8, "Sc 3d": 8, "Tl 6s": 1, "the rest": 13}, "shares_of_the_highest_filled_state_percent": {"Se 4p": 77, "Tl 6s": 20, "Bi 6p": 1, "the rest": 1}, "shares_of_the_lowest_empty_state_percent": {"Tl 6p": 56, "Bi 6p": 19, "Se 4p": 6, "Sc 3d": 6, "the rest": 14}}, "structure": {"cell": {"a": 7.011, "b": 12.122, "c": 7.965, "beta": 106.99}, "sites": [["Tl", "2a", 0, 0, 0], ["Tl", "4g", 0, 0.3393, 0], ["Bi", "2d", 0, 0.5, 0.5], ["Sc", "4h", 0, 0.1673, 0.5], ["Se", "4i", 0.2125, 0, 0.6986], ["Se", "8j", 0.2443, 0.3233, 0.7031]], "relaxed_in": "r²SCAN+rVV10", "starting_structure": "a calculated one from the Alexandria database"}, "ground_state": {"method": "r²SCAN+rVV10", "program": "our DFT code", "energy_above_hull_meV_per_atom": 5, "magnetic_order": "none"}, "notes_on_the_results": {"notes": ["Part of Tl 6p lies far down, among the s bands, which pull its lower mark down to −13.4 eV, and can pull its centre too, which comes out at −5.43 eV, so neither is given as a value.", "Part of Bi 6p lies far down, among the s bands, which pull its lower mark down to −11.9 eV, and can pull its centre too, which comes out at −4.80 eV, so neither is given as a value.", "Part of Sc 3d lies far down, among the s bands, which pull its lower mark down to −9.1 eV, and can pull its centre too, which comes out at −2.98 eV, so neither is given as a value."]}, "run_times": {"this_property": ["Our DFT code, r²SCAN+rVV10 single point with density of states (12 atoms, 100 k-points, 800-point k-mesh for the density of states): 63 s on 16 vCPUs (Intel Xeon)."]}}